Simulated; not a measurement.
{"material": "amorphous In₆₆Al₃₄ oxide", "nominal_atomic_percent": {"Al": 13.6, "In": 26.4, "O": 60.0}, "how_its_cells_were_made": "The learned potential PET-MAD-S 1.6 cooled 6 melts of about 100 atoms (starting temperature 3400 to 3700 K) at 74 to 81 K/ps, with its pressure corrected to DFT's, to 45% of their starting temperature, and then to 300 K in a few ps. VASP, in r²SCAN+rVV10 without spin, then relaxed each glass's atoms and volume at 0 K. Springs kept the hot anions from pairing. So fast a quench leaves more disorder than a real glass has, and the composition may really crystallise or unmix.", "cells": 6, "density": {"method": "The volume that VASP's r²SCAN+rVV10 gave after the learned potential's quench.", "known_error": "It was 4% from the measured density (root mean square) in 45 oxide glasses and dense films.", "g_per_cm3": 5.74}, "thermal_conductivity": {"method": "Calculated by the harmonic theory of Allen and Feldman, in r²SCAN+rVV10 without spin, by our plane-wave PAW DFT code. That relaxed each cell's atoms again at its volume, to 0.003 eV/Å, and found its force constants by perturbation theory, at 500 eV and Γ. They were interpolated to 4×4×4 wavevectors, with the long-ranged forces of the Born charges. A mode's diffusivity sums its couplings to the others by the heat flux, and we gave that sum's delta function a Gaussian's standard deviation of 1.2 meV, which is four spacings of the lower half of the modes. The modes have Bose–Einstein statistics, and the structure is frozen at every temperature. Anharmonicity, the long free paths of sound waves, any electrons' heat and a film's interfaces are left out.", "known_error": "It usually reads low, and it failed its check on films. For about 55 bulk oxide glasses at room temperature, it gave a median 0.8 of the measured value, and 0.65 to 1.1 for eight in ten. About a quarter of those were measured as diffusivities, which we multiplied by our own heat capacities. For 19 oxide and nitride films the median was 0.8 too, but that range was 0.5 to 1.6, and it predicted the changes between one laboratory's films no better than assuming none. In–Zn and In–Ga–Zn oxides read 0.45 to 0.75, and no oxide of Hf or Zr could be checked. Other temperatures are nearly unchecked, and the cold values can be much lower still, as Si₃N₄'s was at 100 K.", "numerical_tests": "In tests on three to fourteen oxide cells each, other k-points, a higher cutoff or HSE06 moved the value at 300 K by under 2%. Twice the atoms moved Al₂O₃'s by 2%, and SiO₂'s by −1 ± 8%. VASP's force constants, with our own sum, agreed within 3% in two cells.", "at_300_k_w_per_m_k": 0.775, "its_standard_error_over_the_cells": 0.01, "by_cell_at_300_k_w_per_m_k": {"1": 0.793, "2": 0.726, "3": 0.806, "4": 0.771, "5": 0.803, "6": 0.75}, "thermal_diffusivity_at_300_k_mm2_per_s": 0.317, "by_temperature_w_per_m_k": {"100 K": 0.406, "150 K": 0.548, "200 K": 0.65, "250 K": 0.723, "300 K": 0.775, "400 K": 0.839, "500 K": 0.875, "600 K": 0.896}}, "minimum_thermal_conductivity": {"method": "Cahill and Pohl's formula, for comparison, with the speeds of sound from Voigt's averages of VASP's r²SCAN+rVV10 elastic constants. For those a learned potential proposed how the ions follow a strain.", "known_error": "For about 75 oxides and nitrides, the value at 300 K was a median 1.0 times the measured one, and 0.7 to 1.6 for eight in ten. Such cells' Young's moduli average about a fifth under the measured ones, so the speeds are probably a tenth low.", "longitudinal_and_transverse_speeds_km_per_s": [5.34, 2.77], "at_300_k_w_per_m_k": 0.99, "at_high_temperature_w_per_m_k": 1.1}, "thermodynamics": {"method": "Our harmonic sums over the same r²SCAN+rVV10 modes of our DFT code, at constant volume.", "known_error": "They weren't checked against measurements. They leave out anharmonicity, expansion, the glass transition and the configurational entropy.", "heat_capacity_j_per_g_k": {"100 K": 0.175, "150 K": 0.263, "200 K": 0.333, "250 K": 0.386, "300 K": 0.426, "400 K": 0.478, "500 K": 0.507, "600 K": 0.526}, "vibrational_entropy_at_300_k_j_per_k_and_mole_of_atoms": 19.5, "zero_point_energy_mev_per_atom": 70.4}, "vibrations": {"method": "Our sums over the same harmonic r²SCAN+rVV10 modes and Allen–Feldman diffusivities of our DFT code, with the cells pooled. A participation ratio is 1 where all atoms share a mode's energy equally.", "known_error": "They weren't checked against measurements. In four cells of various glasses, VASP's wavenumbers agreed within about 5 cm⁻¹ (root mean square). So small a cell describes the lowest band poorly, and overstates a localised mode's participation ratio.", "columns": ["per cent of the modes", "their mean diffusivity in mm²/s", "per cent of the conductivity at 300 K", "their mean participation ratio at Γ", "per cent of the infrared intensity at Γ, by the Born charges of every cell"], "by_wavenumber_per_cm": {"0 to 50": [1.4, 0.921, 5.6, 0.16, 0.2], "50 to 100": [8.0, 0.474, 15.9, 0.23, 1.1], "100 to 150": [10.0, 0.412, 16.9, 0.27, 2.3], "150 to 200": [8.6, 0.381, 13.2, 0.35, 3.9], "200 to 250": [7.4, 0.302, 8.6, 0.38, 5.4], "250 to 300": [6.9, 0.253, 6.4, 0.38, 5.4], "300 to 350": [6.9, 0.245, 5.9, 0.35, 5.8], "350 to 400": [7.0, 0.251, 5.8, 0.35, 6.9], "400 to 450": [6.4, 0.254, 4.9, 0.32, 10.3], "450 to 500": [6.7, 0.253, 4.8, 0.31, 11.7], "500 to 550": [6.0, 0.248, 3.8, 0.29, 10.6], "550 to 600": [5.6, 0.23, 3.0, 0.25, 7.6], "600 to 650": [4.8, 0.193, 2.0, 0.21, 6.4], "650 to 700": [4.4, 0.155, 1.3, 0.17, 5.0], "700 to 750": [3.6, 0.143, 0.9, 0.14, 6.2], "750 to 800": [2.8, 0.133, 0.6, 0.11, 4.0], "800 to 850": [2.1, 0.125, 0.3, 0.07, 4.4], "850 to 900": [1.0, 0.074, 0.1, 0.05, 2.0], "900 to 950": [0.4, 0.06, 0.0, 0.05, 0.5], "950 to 1000": [0.1, 0.003, 0.0, 0.02, 0.1]}}, "dielectric_response": {"method": "Perturbation theory in r²SCAN+rVV10 by our DFT code, on a shifted 2×2×2 mesh, with the ions' part from the harmonic modes at Γ. One soft mode can dominate that part in a cell, so these are medians over every cell.", "known_error": "These weren't themselves checked against measurements. In 356 oxide cells both constants were a median 2% above those of a method in VASP, whose static constant erred by about 25% against measured oxides. That one was 1.6 to 1.8 times too high for five of nine films with much La or Zr, and only 0.4 to 0.6 of the four highest measured constants, those of Nb₂O₅, SrTa₂O₆, LaLuO₃ and a bismuth borate.", "electronic_dielectric_constant": 3.87, "static_dielectric_constant": 13.5, "mean_born_charges_e": {"Al": 2.81, "In": 3.2, "O": -2.04}}, "run_times": ["r²SCAN+rVV10 relaxation, perturbation theory with a field and Allen–Feldman sums in our DFT code, 6 runs (100 atoms): 497 to 639 s each on 16 vCPUs (AMD EPYC)."]}